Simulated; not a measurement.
{"formula": "Er2Ni3Si5", "space_group": "Ibam", "property": "optical response and colour of a metal", "method": {"name": "r²SCAN", "program": "our DFT code", "known_error": "In our tests on 21 metals, its reflectance near 633 nm missed the measured one by 4 percentage points in the median, but by 19 to 28 in copper, TiN and AuAl₂, and in an earlier test by 38 in VN."}, "notes": ["The spectrum is that of independent particles, without local fields or spin–orbit coupling. The free electrons' damping isn't calculated, but taken as 0.1 eV. The transitions between bands are smeared by 0.1 eV, and their lifetimes, which would smooth peaks and dips, are left out.", "A reflectance is a flat surface's at normal incidence, and the colour is that of its mirror reflection in daylight. They and ε are means over polarisations. The film is free-standing and has that mean ε, and the sunlight is AM1.5G. The sphere is far smaller than the wavelength, and a value for a range is a mean over photon energy.", "The 4f electrons of Er are held in the core, so every transition from or to them is missing.", "The lowest plasmon is taken as the first energy at which ε₁ rises through zero with an ε₂ under 2, or under 5 if that zero is sharp. The strongest peak of energy loss can lie far higher. Over 8 eV ε₁ often grazes zero, so the plasmon can be many eV wide, and another zero could have counted. Its energy hasn't been tested against measurement.", "The remaining notes are on the crystal's structure and ground state.", "Er is calculated as trivalent, with its 4f electrons held in the core, so their moment and levels are left out. Its PAW file is pslibrary's, regenerated with an added f projector that was set by agreement with VASP."], "structure": {"cell": {"a": 9.515, "b": 10.967, "c": 5.595}, "sites": [["Er", "8j", 0.2363, 0.3687, 0], ["Ni", "4a", 0, 0, 0.25], ["Ni", "8j", 0.114, 0.6339, 0], ["Si", "4b", 0.5, 0, 0.25], ["Si", "8g", 0, 0.2349, 0.25], ["Si", "8j", 0.1518, 0.1075, 0]], "relaxed_in": "r²SCAN", "starting_structure": "a calculated one from the Materials Project"}, "values": {"unscreened_plasma_energy_of_free_electrons_eV": 3.39, "least_unscreened_plasma_energy_over_polarisations_eV": 2.74, "polarisation_of_plasmon_and_onset": "along c", "lowest_plasmon_eV": 18.35, "interband_onset_eV": null, "reflectance_percent": {"450 nm": 48, "550 nm": 48, "633 nm": 48, "650 nm": 49}, "permittivity_at_633_nm": {"ε1": 3.8, "ε2": 17}, "interband_ε2": {"0.5 eV": 62, "0.75 eV": 45, "1 eV": 37, "1.25 eV": 27, "1.5 eV": 21, "2 eV": 17, "3 eV": 16, "5 eV": 11}, "colour_CIELAB": {"L*": 75, "a*": 1, "b*": 0, "C*": 1}, "sunlight_absorbed_by_an_opaque_piece_percent": 45, "daylight_through_a_10_nm_film_percent": 25, "width_of_hyperbolic_range_eV": 0.0, "absorption_of_a_small_sphere_in_water_um2_per_um3": {"400 to 700 nm": 13, "700 to 1350 nm": 5.8}, "mean_interband_ε2_from_800_to_2500_nm": 36}, "ground_state": {"method": "r²SCAN", "program": "our DFT code", "energy_above_hull_meV_per_atom": 0, "magnetic_order_without_4f_moments": "none"}, "notes_on_the_results": {"notes": ["The free electrons' plasma energy is 3.39 eV (2.7 along a, 3.6 along b and 3.8 along c). The plasmon is given for light polarised along c, where the crystal conducts best. That polarisation's ε₁ first rises through zero at 1.65 eV, but with an ε₂ of 18 that is too damped to count as a plasmon. The lowest zero that is sharp, or has little loss, is the plasmon at 18.35 eV.", "For light polarised along c, the ε₂ of the transitions between bands is already over 1 at 0.3 eV, the lowest energy that is looked at, so no onset is given. A clear window, in which it stays under 1 just above the plasmon, is looked for only where the plasmon lies under 5 eV.", "The absorption of a small sphere of it in water has no strong, clear peak between 0.5 and 5 eV, but rises to 45 μm² per μm³ by 5 eV. The sphere's plasmon needs ε₁ near −3.5 and a small ε₂.", "From 0.37 eV to 1.64 eV, ε₁ is negative for one polarisation and positive for another, and that is the widest of several such stretches. But to count as hyperbolic it has to be larger in size than ε₂ in both, and no such range is 0.05 eV wide. Within that stretch it comes nearest at 0.72 eV, where ε is 11 + 51i along a, −10 + 46i along b and −9.4 + 44i along c."]}, "run_times": {"this_property": ["Our DFT code, r²SCAN single point with independent-particle optics (20 atoms, 256 k-points, 140 empty bands): 38 min on 16 vCPUs (AMD EPYC)."]}}